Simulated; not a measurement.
{"formula": "Sr3CoNbO7", "space_group": "Aea2", "property": "relaxed structure and formation energy", "method": {"name": "r²SCAN+U (U = 2.3 eV on Co)", "program": "dft", "known_error": "On oxides and halides with a U in our tests, it missed measured formation enthalpies by 0.03 eV per atom and volumes by 1% on average. Its competing phases and elements may have used any of our builds. Put on one zero, their energies agreed within 0.13 meV per atom in nine of ten, but about one magnetic run in fifty ended in another state."}, "notes": ["DFT took every step of the relaxation. No distortion of lower symmetry was looked for, except any that an order of spins or orbitals brings, so the crystal may be unstable against one.", "The hull is built from a list of measured and predicted phases of these elements, in the same method. Most of those were relaxed by a learned potential and then loosely by DFT, which in a few left the potential's cell as it was.", "The energies of the metals with a U, and of O₂, F₂ and Cl₂, each have a shift that is fitted to measured formation enthalpies.", "A label such as Sr1 counts that element's sites, in the structure's order.", "The formation energy is relative to fcc Sr (ferromagnetic in r²SCAN, unlike the real metal; the moments lower that metal by about 8 meV per Sr atom), Co's fitted energy, bcc Nb and O₂'s fitted energy.", "In our tests on oxides, the gap in r²SCAN with a U missed measured ones by 0.5 eV on average, and was about as often too wide as too narrow.", "r²SCAN+U can choose the wrong magnetic order, or give one to a crystal that really has none."], "caution": "Some of these results are doubtful; see the notes after them.", "values": {"formation_energy_eV_per_atom": -2.827, "energy_above_hull_meV_per_atom": 32, "band_gap_eV": 0.8, "gap_is_direct": false, "least_direct_gap_eV": 1.47, "density_g_per_cm3": 5.4, "volume_Å3_per_atom": 13.49, "magnetic_order": "antiferromagnetic", "kind_of_order_is_decided_in_this_method": false, "net_moment_μB_per_formula_unit": 0.0, "dimensions_of_bonding": 3, "is_polar": true, "nearest_neighbours_Å": {"Co–O": 1.86, "Nb–O": 1.89, "Sr–O": 2.34}, "neighbours": {"Sr1": "9 O at 2.66 to 2.77 Å", "Sr2": "10 O at 2.58 to 2.89 Å [2 more O at 3.41 Å]", "Sr3": "7 O (1 at 2.34, 2 at 2.54 and 4 at 2.75 Å) [2 more O at 3.12 Å]", "Co": "6 O (5 at 1.86 to 2.04 and 1 at 2.40 Å) [CoO₆ octahedron, uneven bonds, angles 84 to 96°]", "Nb": "6 O (1 at 1.89, 4 at 1.99 and 1 at 2.06 Å) [NbO₆ octahedron]", "O1": "1 Co at 2.00 Å and 5 Sr (1 at 2.34 and 4 at 2.77 Å)", "O2": "1 Nb at 1.89 Å, 1 Co at 2.40 Å (Nb–O–Co 180°) and 4 Sr at 2.79 Å", "O3": "1 Nb at 2.06 Å and 5 Sr (1 at 2.74 and 4 at 2.75 Å)", "O4": "2 Co at 1.86 and 2.04 Å (169° apart) and 4 Sr at 2.58 to 2.67 Å", "O5": "2 Nb at 1.99 Å (155° apart) and 2 Sr at 2.54 and 2.89 Å"}, "shortest_distances_of_other_pairs_Å": {"Sr–Co": 3.2, "Sr–Nb": 3.46, "Sr–Sr": 3.53, "Co–Co": 3.88, "Nb–Nb": 3.88}, "lowest_mixture_of_other_formulas": [{"formula": "Sr4CoNbO8", "space_group": "Cmmm", "share_of_atoms": 0.583, "formation_energy_eV_per_atom": -2.9, "structure_is_from": "the Materials Project"}, {"formula": "Sr2CoNbO6", "space_group": "Fm-3m", "share_of_atoms": 0.417, "formation_energy_eV_per_atom": -2.802, "structure_is_from": "the Materials Project"}], "energy_above_that_mixture_meV_per_atom": 32}, "structure": {"cell": {"a": 5.495, "b": 5.494, "c": 21.449}, "sites": [["Sr", "4a", 0, 0, 0], ["Sr", "4a", 0, 0, 0.1644], ["Sr", "4a", 0, 0, 0.3742], ["Co", "4a", 0, 0, 0.5765], ["Nb", "4a", 0, 0, 0.7762], ["O", "4a", 0, 0, 0.4833], ["O", "4a", 0, 0, 0.6882], ["O", "4a", 0, 0, 0.8724], ["O", "8b", 0.2378, 0.2399, 0.5852], ["O", "8b", 0.1956, 0.1956, 0.2791]], "relaxed_in": "r²SCAN+U (U = 2.3 eV on Co)", "before_relaxation": {"source": "a calculated one from the Alexandria database", "space_group": "Aea2", "cell": {"a": 5.622, "b": 5.622, "c": 21.52}, "sites": [["Sr", "4a", 0, 0, 0], ["Sr", "4a", 0, 0, 0.1654], ["Sr", "4a", 0, 0, 0.3752], ["Co", "4a", 0, 0, 0.5773], ["Nb", "4a", 0, 0, 0.7824], ["O", "4a", 0, 0, 0.4851], ["O", "4a", 0, 0, 0.6929], ["O", "4a", 0, 0, 0.8804], ["O", "8b", 0.2345, 0.2344, 0.5875], ["O", "8b", 0.2492, 0.2494, 0.2878]]}}, "notes_on_the_results": {"notes": ["The crystal's relaxation moved far from the starting structure.", "Through its 9 O, Sr1 shares faces with 5 Sr and 4 Co, edges with 4 Sr, and corners with 8 Sr and 1 Nb. Through its 10 O, Sr2 shares faces with 5 Sr and 4 Co, edges with 1 Sr and 4 Nb, and corners with 8 Sr. Through its 7 O, Sr3 shares edges with 9 Sr and 4 Nb, and corners with 4 Sr and 1 Co. Through its 6 O, Co shares faces with 8 Sr, and corners with 1 Sr, 4 Co (Co–O–Co 169°) and 1 Nb. Through its 6 O, Nb shares edges with 8 Sr, and corners with 1 Sr, 1 Co and 4 Nb (Nb–O–Nb 155°).", "Started from a learned potential's guess instead, DFT relaxes the crystal into another form, which isn't clearly lower.", "An estimate puts this formula's other structure higher. It rests on a stored DFT result in the DFT code's r²SCAN+U.", "Occupations of the d shells' natural orbitals, out of 1 for each spin, with U = 2.3 eV on Co: Co, majority 1.00 × 3, 0.99, 0.98 and minority 1.00, 0.42, 0.22, 0.20, 0.16.", "The electrons with a U may settle in several states, and this is the lowest that a search found in this cell.", "The band gap is indirect, from the zone-boundary point k = (0.5, 0, 1) to Γ. The least direct gap lies at Γ. Here k is in the reciprocal axes of the conventional cell."]}, "run_times": {"relaxation_and_ground_state": ["The learned potential PET-OMat, first guess at the structure, which DFT may not use (24 atoms): 15 s on 4 vCPUs (AMD EPYC).", "r²SCAN+U single point, 9 runs (24 atoms): from 31 s (72 k-points, light settings) to 84 s (36 k-points, spin-polarised) on 4 vCPUs (Intel Xeon), summing to 9.0 min.", "r²SCAN+U single point, 43 runs: from 6 s (24 atoms, 40 k-points, light settings) to 3.6 min (24 atoms, 192 k-points, spin-polarised) on 16 vCPUs, summing to 52 min.", "r²SCAN+U search for the lowest filling of the orbitals, 4 runs (24 atoms, spin-polarised, light settings): from 73 s to 12 min (both of those: 15 k-points) on 4 vCPUs (Intel Xeon), summing to 26 min.", "r²SCAN+U search for the lowest filling of the orbitals (48 atoms, 6 k-points, spin-polarised, light settings): 1.7 min on 16 vCPUs (Intel Xeon).", "r²SCAN+U relaxation, 11 runs: from 22 s (24 atoms, 48 k-points, spin-polarised, 9 steps) to 4.0 min (48 atoms, 36 k-points, spin-polarised, 8 steps) on 16 vCPUs, summing to 21 min.", "r²SCAN+U single point with band energies, 2 runs (24 atoms, 189 k-points, spin-polarised): 1.9 min (bands at 20 k-points) and 2.0 min (bands at 125 k-points) on 16 vCPUs (Intel Xeon).", "Together these used 23 vCPU-hours."]}}